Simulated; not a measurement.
{"formula": "TiPt12In3", "space_group": "P4/mmm", "property": "relaxed structure and formation energy", "method": {"name": "r²SCAN", "program": "our DFT code", "known_error": "On alloys and other crystals with few anions or none in our tests, it missed measured formation enthalpies by 0.05 eV per atom and volumes by 1.5% on average. Its competing phases and elements may have used any of our builds. Put on one zero, their energies agreed within 0.13 meV per atom in nine of ten, but about one magnetic run in fifty ended in another state."}, "notes": ["A learned potential took the relaxation's first steps, and DFT finished it. No distortion of lower symmetry was looked for, except any that an order of spins or orbitals brings, so the crystal may be unstable against one.", "The values with spin–orbit coupling rest on a further run, with no atom moved. All the others leave it out. In our tests on six compounds, our DFT code and VASP differed by 0.01 eV per atom on average in the coupling's effect on the formation energy.", "The hull is built from a list of measured and predicted phases of these elements, in the same method. Most of those were relaxed by a learned potential and then loosely by DFT, which in a few left the potential's cell as it was.", "In our tests the cohesive energies of 22 transition metals missed by 0.4 eV per atom on average, and a compound carries its elements' errors in proportion.", "The states at the Fermi level are averaged over about 0.1 eV.", "A label such as Pt1 counts that element's sites, in the structure's order.", "The formation energy is relative to ω-Ti (lower in r²SCAN than its usual form), fcc Pt and tetragonal In.", "Our list of phases has no other structure of this formula, so none was compared."], "structure": {"cell": {"a": 3.99, "c": 15.961}, "sites": [["Ti", "1a", 0, 0, 0], ["Pt", "1c", 0.5, 0.5, 0], ["Pt", "1d", 0.5, 0.5, 0.5], ["Pt", "2h", 0.5, 0.5, 0.2456], ["Pt", "4i", 0, 0.5, 0.1174], ["Pt", "4i", 0, 0.5, 0.3735], ["In", "1b", 0, 0, 0.5], ["In", "2g", 0, 0, 0.2485]], "relaxed_in": "r²SCAN", "before_relaxation": {"source": "a calculated one from the Alexandria database", "space_group": "P4/mmm", "cell": {"a": 4.023, "c": 16.086}, "sites": [["Ti", "1a", 0, 0, 0], ["Pt", "1c", 0.5, 0.5, 0], ["Pt", "1d", 0.5, 0.5, 0.5], ["Pt", "2h", 0.5, 0.5, 0.2453], ["Pt", "4i", 0, 0.5, 0.117], ["Pt", "4i", 0, 0.5, 0.3734], ["In", "1b", 0, 0, 0.5], ["In", "2g", 0, 0, 0.2482]]}}, "values": {"formation_energy_eV_per_atom": -0.582, "energy_above_hull_meV_per_atom": 0, "cohesive_energy_eV_per_atom": 5.58, "band_gap_eV": 0.0, "states_at_fermi_level_per_eV_per_atom": 0.68, "unenhanced_sommerfeld_coefficient_mJ_per_K2_per_mol_of_atoms": 1.6, "density_g_per_cm3": 17.86, "volume_Å3_per_atom": 15.88, "magnetic_order": "none", "formation_energy_with_spin_orbit_eV_per_atom": -0.551, "band_gap_with_spin_orbit_eV": 0.0, "states_at_fermi_level_with_spin_orbit_per_eV_per_atom": 0.59, "dimensions_of_bonding": 3, "is_polar": false, "nearest_neighbours_Å": {"Pt–Pt": 2.74, "Ti–Pt": 2.74, "Pt–In": 2.82}, "neighbours": {"Ti": "12 Pt (8 at 2.74 and 4 at 2.82 Å) [cuboctahedron]", "Pt1": "8 Pt at 2.74 Å and 4 Ti at 2.82 Å [cuboctahedron]", "Pt2, Pt3 and Pt5": "4 In at 2.82 to 2.84 Å and 8 Pt at 2.82 to 2.86 Å [cuboctahedron]", "Pt4": "2 Ti at 2.74 Å, 8 Pt (2 at 2.74, 4 at 2.82 and 2 at 2.86 Å) and 2 In at 2.89 Å [cuboctahedron]", "In1 and In2": "12 Pt at 2.82 to 2.89 Å [cuboctahedron]"}, "shortest_distances_of_other_pairs_Å": {"Ti–In": 3.97, "Ti–Ti": 3.99, "In–In": 3.99}, "lowest_mixture_of_other_formulas": [{"formula": "TiPt9In2", "space_group": "P4/mmm", "share_of_atoms": 0.75, "formation_energy_eV_per_atom": -0.632, "structure_is_from": "Alexandria"}, {"formula": "Pt3In", "space_group": "Pm-3m", "share_of_atoms": 0.25, "formation_energy_eV_per_atom": -0.433, "structure_is_from": "the Materials Project"}], "energy_above_that_mixture_meV_per_atom": 0}, "notes_on_the_results": {"notes": ["The relaxed crystal is itself among the listed phases, one from Alexandria.", "No lower state came from starting with parallel or opposed spins."]}, "run_times": {"relaxation_and_ground_state": ["The learned potential PET-MAD, first guess at the structure, which DFT may not use (16 atoms): 10 s on 4 vCPUs (Intel Xeon).", "Our DFT code, r²SCAN single point, 15 runs (16 atoms): from 16 s (243 k-points, light settings) to 87 s (243 k-points, spin-polarised, light settings) on 4 vCPUs, summing to 8.7 min.", "Our DFT code, r²SCAN relaxation (16 atoms, 196 k-points, 4 steps): 18 s on 4 vCPUs (AMD EPYC 9R45).", "Our DFT code, r²SCAN single point with band energies (16 atoms, 196 k-points, bands at 111 k-points): 24 s on 4 vCPUs (AMD EPYC 9R45).", "Our DFT code, r²SCAN single point with density of states (16 atoms, 98 k-points, 784-point k-mesh for the density of states): 24 s on 4 vCPUs (AMD EPYC 9R45).", "Our DFT code, r²SCAN+SOC single point with density of states (16 atoms, 98 k-points, 784-point k-mesh for the density of states): 2.4 min on 4 vCPUs (Intel Xeon 6975P-C).", "Together these used 50 vCPU-minutes."]}}